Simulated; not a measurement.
{"formula": "ScCoSn", "space_group": "P-62m", "property": "orbital make-up of the electronic states", "method": {"name": "r²SCAN, with Löwdin's projections of the states", "program": "our DFT code", "known_error": "In our tests on 61 crystals, our DFT code and VASP agreed within 0.05 eV on a centre and 1 point on a share nine times in ten, but another choice of orbitals often changes a share by 10 to 60% of itself, and typically moves a centre by 0.1 eV, or by 0.3 for an early metal's d and 0.7 for a metal's p."}, "notes": ["Our DFT code projects the states on free atoms' orbitals, made orthogonal by Löwdin's method, and our own script averages over energy, so counts and shares are approximate.", "A shell's centre is the mean energy of the middle 80% of its filled states, over all its element's atoms, and its marks are the means around their 10% and 90% points. Its count includes its share of the bonds, so a formally empty shell has one too.", "Energies are from the Fermi level, and states are counted down to −12 eV, or −17 for Sc 3d, Sn 5s and Sn 5p. A shell may have gaps between its marks, so its centre is a mean and needn't be a level. Weight in a distant band can pull a mark far out, and the centre too.", "Densities of states are of both spins, and are converged to about 5%, except beside narrow peaks and in dips. Those at the Fermi level are averaged over about 0.1 eV, so beside a steep edge they take in its tail.", "The rest of the states lies in shells that aren't named, such as most elements' outer s, or in no orbital, as between the atoms. Most metals' empty p shells aren't projected on, so their neighbours' counts and shares take in part of that weight.", "The d shell of Sc is wide enough to take in part of the neighbours' states, so its weight in the filled states and at the Fermi level can be too high.", "These states are calculated without spin–orbit coupling, which would split Sn 5p.", "The remaining notes are on the crystal's structure and ground state.", "r²SCAN puts the magnetic metals Cr, Fe and Co too low in energy beside many of their compounds, so one that has been made can seem unstable, most of all where that element is among its competing phases.", "r²SCAN can give a metal moments that are too large, or that the real one lacks, and can choose the wrong order."], "caution": "The crystal's structure or ground state is in some doubt; see the notes after the results.", "values": {"filled_shells": {"Sc 3d": {"electrons_per_atom": 2.0, "centre_eV": -1.83, "lower_mark_eV": -5.3, "upper_mark_eV": -0.3}, "Co 3d": {"electrons_per_atom": 7.9, "centre_eV": -1.66, "lower_mark_eV": -3.0, "upper_mark_eV": -0.6}, "Sn 5s": {"electrons_per_atom": 1.4, "centre_eV": -7.96, "lower_mark_eV": -9.7, "upper_mark_eV": -4.1}, "Sn 5p": {"electrons_per_atom": 3.1, "centre_eV": -3.1, "lower_mark_eV": -5.9, "upper_mark_eV": -0.8}}, "states_at_the_fermi_level_per_eV_per_atom": 0.4, "mean_states_per_eV_per_atom_in_ranges_from_the_fermi_level": {"−1.5 to 0 eV": 1.19, "−0.3 to 0 eV": 0.65, "0 to 0.3 eV": 0.34, "0 to 1.5 eV": 0.49}, "shares_at_the_fermi_level_percent": {"Co 3d": 44, "Sc 3d": 31, "Sn 5p": 15, "Sn 5s": 1, "the rest": 10}, "states_at_the_fermi_level_per_eV_per_atom_of_its_element": {"Sc 3d": 0.37, "Co 3d": 0.53, "Sn 5s": 0.008, "Sn 5p": 0.18}}, "structure": {"cell": {"a": 7.352, "c": 3.363}, "sites": [["Sc", "3f", 0.3914, 0, 0], ["Co", "1a", 0, 0, 0], ["Co", "2d", "1/3", "2/3", 0.5], ["Sn", "3g", 0.724, 0, 0.5]], "relaxed_in": "r²SCAN", "starting_structure": "a calculated one from the Alexandria database"}, "ground_state": {"method": "r²SCAN", "program": "our DFT code", "energy_above_hull_meV_per_atom": 41, "magnetic_order": "antiferromagnetic"}, "notes_on_the_results": {"notes": ["Within 1.5 eV of the Fermi level the density of states, per eV and atom and averaged over about 0.1 eV, is highest (1.87) at −1.05 eV. It stays above half of that from −2.33 to −0.68 eV, which reaches beyond those 1.5 eV. Within 1.5 eV of the Fermi level it is lowest (0.26) at +0.75 eV.", "The remaining notes are on the crystal's structure and ground state.", "Another structure of this formula, one from the Materials Project in space group Pnma, lies 18 meV per atom below the crystal.", "In its magnetic order, a distortion shifts atoms by up to 0.03 Å, which is averaged out in the structure that is given."]}, "run_times": {"this_property": ["Our DFT code, r²SCAN single point with density of states (18 atoms, 165 k-points, 1,080-point k-mesh for the density of states, spin-polarised): 3.1 min on 16 vCPUs (AMD EPYC)."]}}